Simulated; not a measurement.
{"formula": "La3CTe", "space_group": "Pnma", "property": "orbital make-up of the electronic states", "method": {"name": "r²SCAN+rVV10, with Löwdin's projections of the states", "program": "our DFT code", "known_error": "In our tests on 61 crystals, our DFT code and VASP agreed within 0.05 eV on a centre and 1 point on a share nine times in ten, but another choice of orbitals often changes a share by 10 to 60% of itself, and typically moves a centre by 0.1 eV, or by 0.3 for an early metal's d and 0.7 for a metal's p."}, "notes": ["Our DFT code projects the states on free atoms' orbitals, made orthogonal by Löwdin's method, and our own script averages over energy, so counts and shares are approximate.", "A shell's centre is the mean energy of the middle 80% of its filled states, over all its element's atoms, and its marks are the means around their 10% and 90% points. Its count includes its share of the bonds, so a formally empty shell has one too.", "Energies are from the Fermi level, and states are counted down to −12 eV, or −17 for La 5d, C 2p, Te 5s and Te 5p. A shell may have gaps between its marks, so its centre is a mean and needn't be a level. Weight in a distant band can pull a mark far out, and the centre too.", "Densities of states are of both spins, and are converged to about 5%, except beside narrow peaks and in dips. Those at the Fermi level are averaged over about 0.1 eV, so beside a steep edge they take in its tail.", "The rest of the states lies in shells that aren't named, such as most elements' outer s, or in no orbital, as between the atoms. Most metals' empty p shells aren't projected on, so their neighbours' counts and shares take in part of that weight.", "The d shell of La is wide enough to take in part of the neighbours' states, so its weight in the filled states and at the Fermi level can be too high.", "The f shell of La is empty in the free atom, so its count is mixed in from other states, and its weight in the filled states and at the Fermi level depends much on the projection.", "These states are calculated without spin–orbit coupling, which would split Te 5p.", "The remaining notes are on the crystal's structure and ground state.", "r²SCAN+rVV10 can give a metal moments that are too large, or that the real one lacks, and can choose the wrong order."], "values": {"filled_shells": {"La 5d": {"electrons_per_atom": 2.2, "centre_eV": null, "lower_mark_eV": null, "upper_mark_eV": -0.3}, "La 4f": {"electrons_per_atom": 0.2, "centre_eV": -1.72, "lower_mark_eV": -5.3, "upper_mark_eV": -0.2}, "C 2p": {"electrons_per_atom": 3.1, "centre_eV": -1.82, "lower_mark_eV": -2.6, "upper_mark_eV": -1.2}, "Te 5s": {"electrons_per_atom": 1.6, "centre_eV": -12.07, "lower_mark_eV": -12.3, "upper_mark_eV": -11.9}, "Te 5p": {"electrons_per_atom": 4.4, "centre_eV": -3.9, "lower_mark_eV": null, "upper_mark_eV": -2.6}}, "states_at_the_fermi_level_per_eV_per_atom": 0.39, "mean_states_per_eV_per_atom_in_ranges_from_the_fermi_level": {"−1.5 to 0 eV": 0.52, "−0.3 to 0 eV": 0.6, "0 to 0.3 eV": 0.53, "0 to 1.5 eV": 0.87}, "shares_at_the_fermi_level_percent": {"La 5d": 68, "La 4f": 10, "C 2p": 8, "Te 5p": 2, "the rest": 12}, "states_at_the_fermi_level_per_eV_per_atom_of_its_element": {"La 5d": 0.44, "La 4f": 0.062, "C 2p": 0.16, "Te 5s": 0.009, "Te 5p": 0.036}}, "structure": {"cell": {"a": 8.932, "b": 4.102, "c": 15.114}, "sites": [["La", "4c", 0.025, 0.25, 0.1004], ["La", "4c", 0.1803, 0.25, 0.5049], ["La", "4c", 0.2877, 0.25, 0.7977], ["C", "4c", 0.1645, 0.25, 0.9438], ["Te", "4c", 0.4212, 0.25, 0.1738]], "relaxed_in": "r²SCAN+rVV10", "starting_structure": "a calculated one from the Alexandria database"}, "ground_state": {"method": "r²SCAN+rVV10", "program": "our DFT code", "energy_above_hull_meV_per_atom": 0, "magnetic_order": "ferromagnetic", "kind_of_order_is_decided_in_this_method": false}, "notes_on_the_results": {"notes": ["Part of La 5d lies far down, among the s bands, which pull its lower mark down to −7.2 eV, and can pull its centre too, which comes out at −2.00 eV, so neither is given as a value.", "Part of Te 5p lies far down, among the s bands, which pull its lower mark down to −4.6 eV, so that isn't given as a value.", "Within 1.5 eV of the Fermi level the density of states, per eV and atom and averaged over about 0.1 eV, is highest (1.22) at +0.85 eV. Within 1.5 eV of the Fermi level it is lowest (0.045) at −1.15 eV."]}, "run_times": {"this_property": ["Our DFT code, r²SCAN+rVV10 single point with density of states (20 atoms, 108 k-points, 640-point k-mesh for the density of states, spin-polarised): 3.1 min on 16 vCPUs (AMD EPYC)."]}}